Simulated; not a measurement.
{"formula": "Cu2InBSe4", "space_group": "I-4", "property": "Seebeck coefficient against doping and temperature", "of": {"carriers": "electrons"}, "method": {"name": "Boltzmann equation at a constant relaxation time, on r²SCAN's bands with spin–orbit coupling", "program": "The DFT code and BoltzTraP2 26.3.1", "known_error": "In our tests on 18 doped crystals with gaps under 1 eV in r²SCAN, it missed 76 measured coefficients by 24 μV/K in the median, and nine in ten by under 100."}, "notes": ["BoltzTraP2 interpolated the bands from 330 k-points that symmetry leaves distinct, and misses further points near the edges by about 2 meV.", "Each mass is that of one parabolic band with as many electrons and the same conductivity or Seebeck coefficient. Those are of the electrons alone, and count the undoped crystal's own among them.", "The values without an axis are for grains of all orientations side by side.", "While one sign of carrier conducts, the coefficient depends on how the relaxation time changes with energy, and not on its length. The second set of values has scattering in proportion to the density of states, which in doped crystals missed measurements by more, nearly always falling short, and sometimes had the wrong sign.", "Doping only moves the Fermi level in the static crystal's bands, which is crude at 10²¹ per cm³. Phonon drag and polarons are left out, and whether the crystal can be so doped or so heated isn't calculated.", "The remaining notes are on the crystal's structure and ground state.", "r²SCAN puts Cu's and Ag's filled d levels too high, so such a compound's gap is typically 0.6 to 1.1 eV too narrow, and can close."], "caution": "Some of these results are doubtful; see the notes after them.", "structure": {"cell": {"a": 5.515, "c": 10.827}, "sites": [["Cu", "2a", 0, 0, 0], ["Cu", "2c", 0, 0.5, 0.25], ["In", "2b", 0, 0, 0.5], ["B", "2d", 0, 0.5, 0.75], ["Se", "8g", 0.2059, 0.2615, 0.8579]], "relaxed_in": "r²SCAN", "starting_structure": "a calculated one from the Open Quantum Materials Database"}, "values": {"net_doping_per_cm3": [1e+18, 1e+19, 1e+20, 1e+21], "seebeck_coefficient_microvolt_per_K": {"300 K": [-226, -79, -29, null], "600 K": [-319, -145, -66, null], "900 K": [-376, -203, -104, null]}, "seebeck_coefficient_with_scattering_by_density_of_states_microvolt_per_K": {"300 K": [-173, -41, 20, null], "600 K": [-256, -87, 19, null], "900 K": [-307, -127, 6, null]}, "seebeck_coefficient_by_axis_microvolt_per_K": {"a": {"300 K": [-226, -79, -29, null], "600 K": [-319, -145, -67, null], "900 K": [-377, -203, -106, null]}, "c": {"300 K": [-226, -79, -29, null], "600 K": [-318, -144, -65, null], "900 K": [-374, -202, -100, null]}}, "conductivity_over_relaxation_time_1e18_per_ohm_m_s": {"300 K": [0.21, 1.9, 11, null], "600 K": [0.19, 1.7, 11, null], "900 K": [0.17, 1.5, 10, null]}, "conductivity_over_relaxation_time_by_axis_1e18_per_ohm_m_s": {"a": {"300 K": [0.23, 2.0, 12, null], "600 K": [0.2, 1.8, 11, null], "900 K": [0.18, 1.6, 11, null]}, "c": {"300 K": [0.19, 1.7, 9.8, null], "600 K": [0.17, 1.5, 9.5, null], "900 K": [0.15, 1.4, 8.7, null]}}, "undoped_seebeck_coefficient_microvolt_per_K": {"600 K": -573, "900 K": -381}, "undoped_seebeck_coefficient_with_scattering_by_density_of_states_microvolt_per_K": {"600 K": -716, "900 K": -449}, "undoped_seebeck_coefficient_by_axis_microvolt_per_K": {"a": {"600 K": -594, "900 K": -395}, "c": {"600 K": -523, "900 K": -348}}, "undoped_conductivity_over_relaxation_time_1e18_per_ohm_m_s": {"600 K": 0.00097, "900 K": 0.036}, "undoped_conductivity_over_relaxation_time_by_axis_1e18_per_ohm_m_s": {"a": {"600 K": 0.001, "900 K": 0.037}, "c": {"600 K": 0.00088, "900 K": 0.032}}, "undoped_carriers_of_each_sign_per_cm3": {"600 K": 4500000000000000.0, "900 K": 1.9e+17}, "fermi_level_above_the_conduction_band_bottom_eV": {"300 K": [0.01, 0.12, 0.44, null], "600 K": [-0.06, 0.1, 0.41, null], "900 K": [-0.14, 0.06, 0.37, null]}, "conductivity_mass_in_electron_masses": {"300 K": [0.13, 0.15, 0.25, null], "600 K": [0.15, 0.16, 0.26, null], "900 K": [0.17, 0.18, 0.28, null]}, "seebeck_mass_in_electron_masses": {"300 K": [0.12, 0.13, 0.21, null], "600 K": [0.13, 0.13, 0.24, null], "900 K": [0.14, 0.15, 0.27, null]}, "highest_power_factor_over_relaxation_time_1e10_W_per_m_K2_s": {"300 K": 1.9, "600 K": 7.5, "900 K": 16}, "doping_at_that_power_factor_per_cm3": {"300 K": 1e+20, "600 K": 2e+20, "900 K": 2e+20}, "seebeck_coefficient_at_that_power_factor_microvolt_per_K": {"300 K": -36, "600 K": -69, "900 K": -95}, "with_a_coefficient_of_at_least_100_microvolt_per_K": {"highest_power_factor_over_relaxation_time_1e10_W_per_m_K2_s": {"300 K": 1.3, "600 K": 3.6, "900 K": 13}, "doping_at_that_power_factor_per_cm3": {"300 K": 4e+18, "600 K": 1e+19, "900 K": 1e+20}, "seebeck_coefficient_at_that_power_factor_microvolt_per_K": {"300 K": -135, "600 K": -133, "900 K": -100}}, "gap_of_these_bands_eV": 0.91}, "ground_state": {"method": "r²SCAN", "program": "dft", "energy_above_hull_meV_per_atom": 51, "magnetic_order": "none"}, "notes_on_the_results": {"notes": ["The bands have a gap of 0.91 eV, against a gap of 0.97 eV without spin–orbit coupling.", "Within 0.3 eV of their bottom, the conduction bands have minima at Γ (one valley).", "The undoped values hang on the gap, and the coefficient above all on the assumption that electrons and holes have the same relaxation time. At 600 K they hold only for a perfect crystal, since a real one's defects can outnumber so few carriers. At 600 K the coefficient can be tens of μV/K off, since the sums count no state over 18 kT from the Fermi level. At 300 K the gap is too wide for the sums to give them.", "A null Seebeck coefficient at one doping is where the Fermi level would lie over 0.5 eV beyond the gap, which wasn't calculated.", "The highest power factor is sought among the dopings of 10¹⁷ to 10²¹ per cm³ that give the coefficient the carriers' own sign, and leave the Fermi level within 0.5 eV of the gap. At 300, 600 and 900 K it is still rising at one of those limits. At 300, 600 and 900 K its coefficient is under 100 μV/K in size, so the carriers' own conduction of heat would leave a poor thermoelectric."]}, "run_times": {"this_property": ["r²SCAN+SOC single point with band energies, 4 runs (8 atoms, 128 k-points): from 13 s (bands at 15 k-points) to 36 s (bands at 150 k-points) on 16 vCPUs (AMD EPYC), summing to 1.7 min.", "BoltzTraP2, band interpolation and Boltzmann transport (8 atoms, 14 bands, 330 irreducible k-points): 22 s on 4 vCPUs (AMD EPYC).", "BoltzTraP2, band interpolation and search for valleys (8 atoms, 14 bands, 330 irreducible k-points): 16 s on 4 vCPUs (AMD EPYC).", "Together these used 29 vCPU-minutes."]}}